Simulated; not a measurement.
{"material": "amorphous SiO₂/largely crystalline HfO₂ with an oxide layer of Ce, at 10.9×10¹⁴ cations/cm²", "family": "thinner and thicker dipole layers between amorphous silica and largely crystalline hafnia", "design": {"dopant": "Ce", "codopant": null, "share": 50, "cations": 12}, "added_cations_1e14_per_cm2": {"Ce": 10.88}, "method": "Learned potentials made this structure. NEP89 quenched the two films, and PET-MAD relaxed them, and then, with every mass set to 25 u, melted the middle of the stack at 5000 K, held it at 3200 K for 4.5 ps, cooled it to 1400 K in 9 ps and then to 100 K, and relaxed it. r²SCAN at 500 eV (PAW, Γ point, dipole correction) then relaxed it for up to 12 steps, towards 0.12 eV/Å. Atoms tagged 0 stayed where the potentials put them, and those tagged 2 moved as one body. The undoped stacks' and crystalline oxides' values were calculated beforehand in the DFT code, with the same PAW files. A threshold shift is the vacuum step of a blank, which is the same stack with a layer of HfO₂, less this stack's. The blank's layer has as many cations as this one. What HSE06 adds to the blank is taken from a blank with eight. No cell was tested for whether bonds still join the silica to the hafnia.", "check_against_measurements": "At this dose the method failed its check. With La, Al and Y, mean shifts from the blank were 0.37 V off, where predicting no shift gives 0.29, though the three came out in the measured order. From the stack with no layer, which wasn't the check's zero, they were 0.20 V off. The measured values were interpolated or scaled from other doses, and the other elements and quantities are unchecked at this one. No measured shift was compared for Ce.", "limits": "There is no silicon channel, gate metal or fixed charge, and the layer was put at the interface by hand. The potentials have no explicit long-range electrostatics. PET-MAD's energies favour large dipoles more than r²SCAN's do, so it probably exaggerates differences between layers. The slab's free faces can set its gap. The melt's height is fixed by an assumed volume for each oxide, which the added thickness mostly repeats.", "note": "This is one small glass. Its step scatters from glass to glass by 0.6 to 1.2 V, depending on the layer, so only the mean of many is a prediction. A state's shares are as the DFT code divides it among the atoms, and another division would give other shares.", "zero_of_the_shifts": "The blank only adds HfO₂ to HfO₂, which should shift nothing, yet its vacuum step lies 0.41 ± 0.05 V from that of the stack with no layer, for an unknown cause. So the zero of these shifts is unsure by about that much, and those from the blank were mostly more negative than the measured ones.", "threshold_shift_of_all_cells_V": {"mean": -0.742, "standard_error": 0.063, "cells": 125, "mean_from_the_stack_with_no_layer": -0.341}, "r2SCAN": {"vacuum_step_hafnia_less_silica_eV": -0.117, "slab_gap_eV": 0.467, "highest_filled_state_shares": {"O": 0.94, "Si": 0.0, "Hf": 0.05, "Ce": 0.01}, "lowest_empty_state_shares": {"O": 0.03, "Si": 0.0, "Hf": 0.0, "Ce": 0.97}, "threshold_shift_V": -1.168, "largest_force_left_eV_per_angstrom": 0.079, "dopants": {"Ce": {"effective_coordination_number": 5.04, "oxygen_bond_angstrom": 2.235, "share_of_its_oxygens_on_Si": 0.51, "share_of_its_oxygens_on_Hf": 0.47}}, "Si_O_Si_bridges": 36, "oxygens_on_one_Si": 24, "O_O_bonds": 0}, "structure_from_the_learned_potentials": {"cell_angstrom": [10.5, 10.5, 31.0], "elements": "O O Si Si Si Si O Si O O O Si O O O O O O O O Si Si Si Si O O O O O O O Si O O O O O O Si O Si O O O Si Si Si Si O O Si Si Si O O O Si O O O O O O Si Si Si O O O O O O Hf O O O Hf O Hf O O Hf Hf O Hf O O O O Hf O Hf Hf O O O O O O O O O O O O O O O O Hf O O Hf Hf O Hf O O O O Hf Hf Hf O Hf Hf Hf Hf O O O O O O Hf O O O O Hf Hf O O Hf O Ce O O O O O O Ce O O Ce Ce O O O O O Ce O Ce O Ce Ce O O O O Ce O O Ce Ce O O Ce", "tags": "010000111110011101010010010000100010011011011011111011111011000100110000112111222221222122211122112221212111111212222112121212211211222112112121111111111111111111111111111111111111", "positions_angstrom": [[1.488, 1.186, 6.915], [3.298, 1.527, 9.564], [5.208, 3.607, 6.259], [2.001, 6.512, 8.48], [0.108, 1.765, 7.61], [2.524, 10.424, 6.689], [2.496, 0.57, 13.802], [6.702, 1.814, 13.186], [6.711, 3.163, 12.308], [0.508, 3.183, 16.577], [6.936, 8.881, 10.789], [10.142, 4.735, 7.91], [2.964, 9.984, 8.208], [1.444, 7.372, 12.65], [4.573, 9.921, 10.449], [5.599, 7.591, 14.917], [0.076, 7.246, 5.116], [7.875, 6.606, 16.91], [6.92, 10.474, 6.128], [0.393, 5.275, 11.5], [5.449, 0.636, 6.462], [6.545, 5.991, 6.401], [4.846, 2.903, 15.367], [3.738, 6.014, 6.124], [5.057, 3.62, 7.876], [4.491, 5.027, 10.04], [7.717, 6.801, 5.645], [5.443, 2.107, 5.782], [2.614, 6.814, 5.292], [1.752, 9.341, 5.757], [2.325, 6.911, 10.0], [5.653, 4.68, 8.939], [9.348, 0.839, 7.1], [1.266, 7.563, 7.484], [4.1, 6.368, 12.946], [9.539, 5.99, 7.089], [3.376, 6.123, 7.709], [1.485, 0.686, 11.274], [10.356, 4.04, 10.646], [9.103, 8.836, 6.23], [5.777, 9.682, 11.56], [0.439, 1.488, 9.146], [10.342, 3.314, 7.129], [9.34, 8.082, 10.22], [7.608, 4.038, 11.28], [9.23, 7.217, 6.045], [2.306, 2.245, 13.822], [4.496, 7.69, 13.772], [8.029, 5.514, 11.736], [9.454, 4.379, 9.317], [1.776, 1.729, 10.08], [4.172, 0.146, 9.087], [1.492, 4.469, 16.622], [6.835, 3.972, 9.854], [1.325, 3.26, 10.497], [3.118, 8.422, 14.344], [9.535, 9.738, 16.656], [7.96, 9.428, 8.325], [3.212, 2.563, 15.226], [8.78, 0.176, 10.522], [6.523, 4.466, 5.833], [3.907, 4.44, 5.696], [3.986, 0.092, 5.942], [8.292, 9.255, 9.909], [1.427, 7.761, 5.867], [8.323, 10.082, 6.898], [9.761, 6.853, 14.172], [9.133, 3.172, 11.363], [5.176, 6.732, 5.934], [1.083, 5.178, 8.52], [6.45, 5.825, 8.052], [5.37, 0.556, 8.081], [7.372, 1.739, 21.74], [8.93, 4.679, 18.408], [7.419, 4.249, 24.062], [7.506, 0.378, 20.184], [9.512, 2.497, 15.26], [2.14, 8.224, 22.023], [7.419, 8.03, 25.441], [0.424, 6.783, 23.86], [3.919, 4.255, 24.072], [5.67, 5.366, 24.345], [3.917, 8.033, 25.447], [0.006, 5.826, 20.104], [5.669, 0.122, 24.354], [0.419, 4.254, 24.071], [9.169, 1.484, 25.834], [5.628, 5.648, 22.217], [2.168, 1.489, 25.841], [3.919, 2.785, 25.465], [5.669, 1.486, 25.831], [6.722, 8.081, 16.451], [9.214, 9.63, 20.528], [0.434, 8.391, 20.07], [2.169, 9.181, 25.878], [2.169, 3.934, 25.884], [0.648, 5.816, 17.089], [5.654, 2.948, 22.023], [9.165, 3.929, 25.883], [0.422, 9.508, 24.061], [3.911, 1.536, 23.878], [9.164, 2.888, 22.048], [2.168, 6.739, 25.825], [3.737, 0.428, 20.082], [7.418, 1.531, 23.876], [7.724, 8.284, 19.996], [7.444, 5.671, 20.367], [5.658, 8.112, 21.682], [2.135, 5.744, 22.231], [7.474, 7.066, 21.761], [4.954, 8.827, 12.651], [3.907, 6.784, 23.861], [9.068, 4.319, 20.575], [0.421, 8.031, 25.446], [5.671, 9.177, 25.873], [2.169, 0.127, 24.359], [7.419, 9.504, 24.055], [1.781, 0.943, 17.863], [2.813, 7.695, 16.897], [3.917, 9.508, 24.062], [5.739, 4.417, 20.505], [0.419, 2.784, 25.466], [3.925, 1.806, 21.724], [9.17, 6.734, 25.813], [0.496, 1.892, 21.776], [9.169, 5.365, 24.345], [2.169, 5.371, 24.35], [2.11, 9.606, 20.585], [5.656, 0.387, 22.12], [5.672, 3.931, 25.884], [3.6, 8.233, 19.957], [2.184, 0.333, 22.221], [5.667, 6.737, 25.812], [0.421, 1.536, 23.879], [7.419, 2.782, 25.462], [2.217, 2.826, 21.794], [8.465, 4.121, 15.222], [9.168, 9.174, 25.871], [0.117, 8.518, 16.475], [0.461, 6.961, 21.753], [9.17, 0.121, 24.354], [4.062, 0.036, 16.946], [7.417, 6.778, 23.858], [3.789, 6.922, 21.749], [0.438, 0.455, 20.286], [3.927, 6.522, 18.205], [2.896, 3.259, 12.698], [9.195, 5.618, 22.25], [5.606, 8.219, 18.046], [5.58, 1.884, 14.316], [10.466, 9.516, 12.75], [9.228, 8.169, 22.006], [1.139, 6.982, 15.07], [8.505, 2.224, 17.018], [9.134, 0.35, 22.2], [9.596, 6.677, 18.363], [2.937, 5.243, 11.526], [5.28, 2.44, 16.891], [2.758, 4.287, 17.61], [5.692, 5.022, 18.338], [10.27, 0.533, 15.989], [6.338, 0.543, 12.209], [10.185, 1.734, 18.31], [5.467, 4.376, 15.347], [2.188, 9.295, 12.38], [8.231, 1.553, 13.764], [2.419, 9.989, 16.197], [3.605, 2.113, 18.193], [7.391, 3.13, 20.166], [0.077, 2.997, 19.954], [4.339, 2.941, 19.93], [1.846, 4.995, 15.107], [7.163, 4.281, 16.906], [8.067, 9.447, 16.054], [4.043, 5.677, 20.183], [9.832, 0.888, 12.179], [9.612, 7.027, 12.119], [9.398, 10.01, 18.271], [0.628, 2.343, 13.852], [5.724, 9.494, 20.08]]}, "structure_after_r2SCAN": {"cell_angstrom": [10.5, 10.5, 31.0], "elements": "O O Si Si Si Si O Si O O O Si O O O O O O O O Si Si Si Si O O O O O O O Si O O O O O O Si O Si O O O Si Si Si Si O O Si Si Si O O O Si O O O O O O Si Si Si O O O O O O Hf O O O Hf O Hf O O Hf Hf O Hf O O O O Hf O Hf Hf O O O O O O O O O O O O O O O O Hf O O Hf Hf O Hf O O O O Hf Hf Hf O Hf Hf Hf Hf O O O O O O Hf O O O O Hf Hf O O Hf O Ce O O O O O O Ce O O Ce Ce O O O O O Ce O Ce O Ce Ce O O O O Ce O O Ce Ce O O Ce", "tags": "010000111110011101010010010000100010011011011011111011111011000100110000112111222221222122211122112221212111111212222112121212211211222112112121111111111111111111111111111111111111", "positions_angstrom": [[1.488, 1.186, 6.915], [3.294, 1.518, 9.577], [5.208, 3.607, 6.259], [2.001, 6.512, 8.48], [0.108, 1.765, 7.61], [2.524, 10.424, 6.689], [2.454, 0.459, 13.712], [6.668, 1.692, 13.147], [6.664, 3.028, 12.249], [0.446, 3.089, 16.528], [6.933, 8.791, 10.749], [10.142, 4.735, 7.91], [2.964, 9.984, 8.208], [1.363, 7.275, 12.622], [4.563, 9.868, 10.418], [5.527, 7.473, 14.864], [0.076, 7.246, 5.116], [7.725, 6.57, 16.862], [6.92, 10.474, 6.128], [0.342, 5.204, 11.511], [5.449, 0.636, 6.462], [6.545, 5.991, 6.401], [4.799, 2.802, 15.306], [3.738, 6.014, 6.124], [5.057, 3.62, 7.876], [4.491, 5.041, 10.029], [7.717, 6.801, 5.645], [5.443, 2.107, 5.782], [2.614, 6.814, 5.292], [1.752, 9.341, 5.757], [2.307, 6.906, 10.008], [5.653, 4.68, 8.939], [9.348, 0.839, 7.1], [1.266, 7.563, 7.484], [3.997, 6.253, 12.948], [9.539, 5.99, 7.089], [3.376, 6.123, 7.709], [1.473, 0.602, 11.227], [10.31, 3.986, 10.638], [9.103, 8.836, 6.23], [5.754, 9.565, 11.515], [0.426, 1.441, 9.138], [10.342, 3.314, 7.129], [9.362, 8.065, 10.2], [7.564, 3.949, 11.269], [9.23, 7.217, 6.045], [2.276, 2.124, 13.753], [4.428, 7.59, 13.724], [7.966, 5.421, 11.742], [9.44, 4.368, 9.308], [1.759, 1.684, 10.071], [4.172, 0.146, 9.087], [1.41, 4.392, 16.579], [6.819, 3.924, 9.829], [1.276, 3.203, 10.494], [3.066, 8.356, 14.256], [9.404, 9.672, 16.569], [7.96, 9.428, 8.325], [3.169, 2.468, 15.141], [8.746, 0.138, 10.562], [6.523, 4.466, 5.833], [3.907, 4.44, 5.696], [3.986, 0.092, 5.942], [8.295, 9.225, 9.9], [1.427, 7.761, 5.867], [8.323, 10.082, 6.898], [9.672, 6.816, 14.118], [9.094, 3.097, 11.332], [5.176, 6.732, 5.934], [1.083, 5.178, 8.52], [6.45, 5.825, 8.052], [5.37, 0.556, 8.081], [7.212, 1.696, 21.676], [8.781, 4.653, 18.324], [7.238, 4.202, 23.99], [7.351, 0.349, 20.101], [9.436, 2.456, 15.227], [1.975, 8.193, 21.949], [7.238, 7.983, 25.369], [0.243, 6.736, 23.788], [3.738, 4.208, 24.0], [5.489, 5.319, 24.274], [3.736, 7.986, 25.375], [-0.164, 5.783, 20.039], [5.488, 0.075, 24.282], [0.238, 4.207, 24.0], [8.988, 1.437, 25.762], [5.457, 5.607, 22.136], [1.987, 1.442, 25.769], [3.738, 2.738, 25.393], [5.488, 1.439, 25.76], [6.593, 8.041, 16.401], [9.032, 9.575, 20.485], [0.26, 8.342, 19.995], [1.988, 9.134, 25.806], [1.988, 3.887, 25.813], [0.583, 5.74, 17.049], [5.487, 2.908, 21.961], [8.984, 3.882, 25.811], [0.241, 9.461, 23.99], [3.73, 1.489, 23.806], [8.997, 2.849, 21.977], [1.986, 6.692, 25.753], [3.557, 0.375, 20.001], [7.236, 1.484, 23.804], [7.544, 8.247, 19.93], [7.276, 5.626, 20.285], [5.47, 8.065, 21.599], [1.954, 5.705, 22.142], [7.294, 7.014, 21.697], [4.924, 8.659, 12.557], [3.726, 6.737, 23.789], [8.896, 4.274, 20.517], [0.24, 7.984, 25.374], [5.49, 9.13, 25.801], [1.988, 0.08, 24.287], [7.238, 9.457, 23.983], [1.653, 0.788, 17.806], [2.62, 7.71, 16.764], [3.736, 9.462, 23.99], [5.576, 4.37, 20.453], [0.238, 2.737, 25.394], [3.754, 1.755, 21.667], [8.989, 6.687, 25.741], [0.335, 1.841, 21.725], [8.988, 5.318, 24.273], [1.988, 5.324, 24.278], [1.934, 9.557, 20.509], [5.482, 0.336, 22.013], [5.491, 3.884, 25.812], [3.414, 8.158, 19.853], [2.004, 0.295, 22.134], [5.486, 6.69, 25.74], [0.24, 1.489, 23.807], [7.238, 2.735, 25.39], [2.053, 2.78, 21.682], [8.397, 4.06, 15.131], [8.987, 9.128, 25.799], [-0.048, 8.425, 16.402], [0.294, 6.917, 21.701], [8.99, 0.074, 24.283], [3.946, 0.017, 16.894], [7.236, 6.731, 23.786], [3.609, 6.87, 21.693], [0.257, 0.407, 20.213], [3.825, 6.465, 18.189], [2.863, 3.113, 12.608], [9.019, 5.576, 22.167], [5.439, 8.149, 17.962], [5.557, 1.76, 14.288], [10.495, 9.468, 12.734], [9.052, 8.124, 21.938], [1.08, 6.905, 15.048], [8.407, 2.179, 16.93], [8.959, 0.308, 22.126], [9.479, 6.637, 18.303], [2.877, 5.159, 11.498], [5.22, 2.39, 16.837], [2.677, 4.19, 17.55], [5.51, 5.026, 18.255], [10.159, 0.447, 15.891], [6.295, 0.402, 12.209], [10.076, 1.636, 18.271], [5.403, 4.276, 15.225], [2.144, 9.176, 12.302], [8.209, 1.458, 13.696], [2.286, 9.898, 16.182], [3.504, 2.017, 18.132], [7.232, 3.089, 20.092], [-0.105, 2.938, 19.873], [4.221, 2.864, 19.85], [1.776, 4.91, 15.062], [7.062, 4.213, 16.844], [7.931, 9.4, 15.958], [3.863, 5.601, 20.13], [9.852, 0.856, 12.182], [9.531, 6.961, 12.094], [9.259, 9.94, 18.179], [0.599, 2.246, 13.783], [5.554, 9.469, 20.023]]}, "run_times": ["melt and quench of 2 cells with the learned potential PET-MAD, 64 runs (180 atoms): 2,544 to 5,465 s each on 4 vCPUs (AMD EPYC, Intel Xeon).", "r²SCAN relaxation, 127 runs (180 atoms): 558 to 12,392 s each on 16 vCPUs (AMD EPYC, Intel Xeon).", "HSE06 single point, 4 runs (180 atoms): 775 to 987 s each on 16 vCPUs (AMD EPYC, Intel Xeon)."]}